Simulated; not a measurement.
{"formula": "MgGa2GeN4", "space_group": "I-42m", "property": "self-trapping of a carrier as a small polaron", "of": {"carrier": "hole"}, "method": {"name": "r²SCAN supercell at one k-point, searched from several distortions in PBEsol, with the carrier's self-interaction avoided by taking its energy from an orbital of the distorted, neutral cell and its forces from a run with a twentieth of it, and corrected for the cell's size", "program": "VASP 6.6.1, with our DFT code for the permittivities, and pydefect 0.10.1 for the correction", "known_error": "In 34 cases in oxides and halides, of which only three were free holes, it agreed with measurement on whether a carrier traps itself."}, "notes": ["A starting distortion around a single atom was calculated for N, and for no other element.", "The remaining notes are on the crystal's structure and ground state.", "The gap in r²SCAN is typically 20 to 30% too narrow, by our tests."], "caution": "Some of these results are doubtful; see the notes after them.", "structure": {"cell": {"a": 4.574, "c": 8.815}, "sites": [["Mg", "2a", 0, 0, 0], ["Ga", "4d", 0, 0.5, 0.25], ["Ge", "2b", 0, 0, 0.5], ["N", "8i", 0.2319, 0.2319, 0.3742]], "relaxed_in": "r²SCAN", "starting_structure": "a calculated one from the Alexandria database"}, "values": {"trapping_energy_eV": 0.0}, "ground_state": {"method": "r²SCAN", "program": "our DFT code", "energy_above_hull_meV_per_atom": 24, "magnetic_order": "none"}, "notes_on_the_results": {"notes": ["The supercell has 80 atoms, and its images lie 9.9 Å apart. In that cell, at one mean-value k-point, away from Γ, VASP relaxed one starting distortion with PBEsol, and then with r²SCAN the lowest that stayed localised. In r²SCAN, at that k-point, the undistorted cell's highest filled orbital is 81% on N, 12% on Ga and 6% on Ge, counting only what lies within spheres about the atoms.", "No self-trapped hole was found. Held on a pair of N that were 3.02 Å apart, it costs 0.04 eV more than a free hole at the valence-band top, and is on the verge of spreading out. So the trapping energy is given as 0, though that cost is within this method's error. A large polaron, wider than the cell, isn't ruled out."]}, "run_times": {"this_property": ["Our DFT code, r²SCAN single point (8 atoms, 5×5×5 k-mesh): 6 s on 4 vCPUs (AMD EPYC).", "Our DFT code, r²SCAN DFPT Γ-point phonons, permittivity and Born charges with their ground state (8 atoms, 147 k-points, further k-points of its own for the field's response): 18 s on 16 vCPUs (AMD EPYC).", "pydefect, finite-size charge corrections, 2 runs: 4 to 6 s each on 4 vCPUs (AMD EPYC)."]}}